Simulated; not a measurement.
{"formula": "CrTiVSe4", "space_group": "Cm", "property": "band gap", "method": {"name": "HSE06, without phonons or spin–orbit coupling", "program": "dft", "known_error": "In our tests on 44 magnetic insulators of 3d metals, HSE06 missed the measured gap, mostly an edge of absorption, by 0.7 eV on average, and was usually too wide."}, "notes": ["Whether the gap is direct is judged in the zone of the magnetic cell, which is twice as large as the crystal's primitive cell and folds its bands.", "HSE06 can open a false gap in a magnetic chalcogenide, pnictide or intermetallic compound of V, Cr, Fe, Co or Ni that is really a metal, or make a real gap far too wide: in one of our tests three times the measured one.", "The remaining notes are on the crystal's structure and ground state.", "r²SCAN can choose the wrong magnetic order, or give one to a crystal that really has none."], "caution": "The crystal's structure or ground state is in some doubt; see the notes after the results.", "structure": {"cell": {"a": 13.449, "b": 3.649, "c": 6.382, "beta": 117.01}, "sites": [["Cr", "2a", 0, 0, 0], ["Ti", "2a", 0.4848, 0, 0.4303], ["V", "2a", 0.742, 0, 0.7253], ["Se", "2a", 0.1095, 0, 0.7518], ["Se", "2a", 0.3799, 0, 0.7032], ["Se", "2a", 0.6237, 0, 0.2631], ["Se", "2a", 0.861, 0, 0.1708]], "relaxed_in": "r²SCAN", "starting_structure": "a calculated one, made by putting other elements into a structure from the Materials Project or the Crystallography Open Database and relaxing it with the learned potential PET-OMat"}, "values": {"band_gap_eV": 1.18, "gap_type": "indirect", "least_direct_gap_eV": 1.38}, "ground_state": {"method": "r²SCAN", "program": "dft", "energy_above_hull_meV_per_atom": 26, "band_gap_eV": 0.27, "magnetic_order": "antiferromagnetic"}, "notes_on_the_results": {"notes": ["The remaining notes are on the crystal's structure and ground state.", "Against the structure on which the magnetic orders were first compared, the lowest one's relaxation shifts atoms by up to 0.10 Å.", "Calculated moments can open a gap as narrow as this crystal's in one that is really a metal, as r²SCAN's do in TaSe₂, though a real gap may also be wider."]}, "run_times": {"this_property": ["HSE06 single point with band energies (14 atoms, 36 k-points, bands at 8 k-points, spin-polarised): 2.1 min on 16 vCPUs (AMD EPYC)."]}}